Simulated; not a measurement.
{"subject": "A step of wet etching: the Si–Si bond of SiH₂(OH)–Si(OH)₃, attacked in water by HF, with 3 further water molecules", "context": "The cluster is a free molecule that stands for one site of silicon, with no lattice to hold it. The etchant is met in dilute HF. Clusters and etchants are crossed systematically, so this needn't be a workable etch, and one step's rate isn't a film's etch rate.", "cluster_smiles": "O[SiH2:1][Si:2](O)(O)O", "etchant_smiles": "[FH:3]", "numbered_atoms": "1 is the centre, 2 leaves it, and 3 or an atom like it attacks. Protons on N, O, S and halogens are free to move, so the names are of the starting forms.", "total_charge": 0, "method": {"search": "A learned potential (OrbMol-v2), with a correction for the solvent that we fitted to DFT, searched at random for the complexes, intermediates and saddles, with protons passing directly or by way of the other molecules. It kept only paths on which the named etchant breaks the named bond, though a water may bind the centre too, and which leave the cluster's other bonds whole. So an attack by another of the molecules, on another bond or on a capping group may be faster. Most of that search ran on a quicker network that we taught to copy the potential, which then refined the lowest. All structures are closed shells, so no path by way of radicals, or of the solid's own electrons and holes, was searched.", "structures_and_vibrations": "B3LYP-D4 in PySCF, in a C-PCM continuum of water with SMD's radii (but at least 2 Å for metals), then converged the lowest candidates, followed each saddle downhill to both its ends by relaxations in short steps, and gave the vibrations, by differences of its forces. Its basis is def2-SVP on H to F, and def2-TZVP on heavier atoms without the main groups' f functions, with diffuse functions on N, chalcogens and halogens. Every structure, vibration and energy here is from DFT or beyond. ", "energies": "Final energies are single points by PySCF, in the def2-TZVPD basis with density fitting, in SMD's continuum of water at 25 °C, with SMD18's radii for Br and I and at least 2 Å for each metal. Elements past Kr have def2's scalar-relativistic core potentials, and there is no other relativity, no spin–orbit coupling and no counterpoise correction. The second continuum is C-PCM, with 1.2 times the van der Waals radii (1.32 Å for H, and at least 2.4 Å for metals) and no surface tensions. The values in a vacuum are on the same structures. There most ions with two or more negative charges don't bind their last electrons, which only the basis holds in. CCSD(T) is a composite estimate of its basis limit in a vacuum, with ωB97M-V's solvation energy added: Hartree–Fock in quadruple zeta, MP2's correlation extrapolated from triple and quadruple zeta (both by PySCF), and Psi4's DLPNO-CCSD(T) less its local MP2 in triple zeta, with its normal cut-offs, but for a tight one on pairs and looser ones on triples. The bases are jun-cc-pV(n+d)Z for H, B to F and Al to Cl, cc-pwCVnZ for the d block, and aug-cc-pwCVnZ less its highest diffuse shell for the heavier p block, with core potentials from Cu on. The d block's outer cores and the heavier p block's d shells are correlated, and other cores are frozen. On 14 small reactions of ours, the local approximation was 0.014 eV (0.6% of their mean size) from canonical CCSD(T) on average, and at most 0.04 eV (3%), and bound every complex a little too weakly.", "charges_and_bond_orders": "Charges, Wiberg's bond orders (both in intrinsic atomic orbitals) and frontier levels are ωB97M-V's in SMD. Atoms are numbered by their lines in that point's own structure, and angles are in degrees.", "free_energies": "A free energy adds to each method's energy the zero-point and thermal terms of a rigid rotor and harmonic oscillator, with Grimme's free-rotor entropy for soft modes, at 1 mol/L. Each state is the lowest arrangement that was found for it, with no symmetry number or entropy of conformers, so values are for one bond. Changes of conformer and of hydrogen bonds, the moves of protons away from an intermediate's centre or within the reactants' and products' complexes, and a metal's uptake of water are all taken to be fast.", "barriers_and_rates": "The barrier is the largest rise in free energy along the path, from the separate reactants, their complex, or any intermediate that is reached before that rise's top. B3LYP-D4, with estimated thermal terms, judges which minima off the path are so reached. But where such a minimum seemed deep enough to raise the barrier, and its way in lay within about 30 kJ/mol of that top, ωB97M-V at 25 °C settles it for all methods. Every method's barrier is along the path that is lowest by ωB97M-V, which needn't be its own lowest. Rates are Eyring's, with no tunnelling or recrossing. The continuum is that of pure water at 25 °C at every temperature, which is a rough stand-in for a hot or concentrated bath, and its own entropy is counted in the energy. Bringing molecules together costs a gas's entropy here, so a barrier from the separate reactants probably grows too fast with temperature, by roughly 15 kJ/mol in 100 K, and these rates give no reliable activation energy."}, "known_errors": "These calculations missed their check against measurements, in every method. On 31 measured rates of molecules in water, ωB97M-V's barriers are 13 kJ/mol (17%) off on average, which is over a hundredfold in rate. It orders 49 of 53 clearly different pairs of molecules' rates rightly, but its differences are about as far off as the measured ones are large. Against 19 etch rates of Si, Ge and their compounds, each taken as one site's barrier, it's 27 kJ/mol (30%) off, and orders only 16 of 21 clear pairs rightly, so it doesn't predict selectivities. Its 22 activation energies are 30 kJ/mol (51%) too low on average. No molecule tested an oxidation, fluoride's attack on Si, or any bond of Si or Ge but Si–O, and nothing tested HfO₂, ZrO₂, a low-k film or any III–V compound but AlN. For Si–Si and Si–H bonds, ωB97M-V's barriers are 4 kJ/mol (5%) off on average against five etch rates of silicon, in baths with no oxidant. In our own tests, three new searches in place of the one, with an earlier and less thorough way of following them up, moved 102 barriers by 4 kJ/mol (6%) on average, 13 of them by over 10, and by at most 26. Converging and vibrating the structures again in a triple-zeta basis on every atom moved 21 smaller cases' barriers by 1.2 kJ/mol (1.4%) on average, and by at most 4. The forces leave out the grid's response. Adding it, on a finer grid, moved 34 structures' free energies by 0.3 kJ/mol on average (0.4% of a typical barrier), and by at most 3.", "separate_reactants": {"about": "The zero of every level is the cluster alone at 1 mol/L, and the etchant together with its waters at 1 mol/L, each in the continuum.", "cluster": {"centre": "Si2", "centre's_charge": 0.78, "centre's_neighbours": [{"atoms": "Si2–Si3", "group": "Si(O)(O)(O), which leaves", "length_ang": 2.342, "bond_order": 0.88, "charge": 1.54}, {"atoms": "Si2–O1", "group": "OH", "length_ang": 1.668, "bond_order": 0.75, "charge": -0.92, "hydrogen_bonds_accepted": 0, "angle_from_the_leaving_atom": 106}, {"atoms": "Si2–H8", "group": "H", "length_ang": 1.488, "bond_order": 0.9, "charge": -0.17, "angle_from_the_leaving_atom": 111}, {"atoms": "Si2–H9", "group": "H", "length_ang": 1.488, "bond_order": 0.9, "charge": -0.18, "angle_from_the_leaving_atom": 111}], "highest_filled_eV": -10.023, "lowest_empty_eV": 0.666}, "etchant_with_its_waters": {"molecules": "HF + 3 H₂O", "highest_filled_eV": -11.694}}, "mechanism": "associative: the centre takes a new group, and the bond breaks afterwards", "lowest_path_found": [{"point": "the reactants' complex", "molecules": "Si₂H₆O₄ + HF + 3 H₂O", "free_energy_at_25_C_kJ_per_mol": {"ωB97M-V": 14.5, "PBE0-D3(BJ)": 5.9, "r²SCAN-D4": 2.1, "LC-ωPBE-D3(BJ)": 15.0, "CCSD(T)": 18.7, "ωB97M-V in C-PCM": 16.4}, "energy_without_thermal_terms_by_ωB97M-V_kJ_per_mol": -46.3, "centre": "Si2", "centre's_charge": 0.73, "centre's_neighbours": [{"atoms": "Si2–Si3", "group": "Si(O)(O)(O), which leaves", "length_ang": 2.353, "bond_order": 0.85, "charge": 1.54}, {"atoms": "Si2–O1", "group": "OH", "length_ang": 1.674, "bond_order": 0.72, "charge": -0.89, "hydrogen_bonds_accepted": 1, "angle_from_the_leaving_atom": 111}, {"atoms": "Si2–H12", "group": "H", "length_ang": 1.485, "bond_order": 0.93, "charge": -0.16, "angle_from_the_leaving_atom": 111}, {"atoms": "Si2–H13", "group": "H", "length_ang": 1.49, "bond_order": 0.91, "charge": -0.17, "angle_from_the_leaving_atom": 111}]}, {"point": "saddle 1", "what": "Between the two ends of its descents, Si2–F7 forms, H18 moves from O9 to O8 and H21 moves from F7 to O9.", "unstable_mode_per_cm": "98i", "that_mode_mostly_changes": ["Si2–F7"], "free_energy_at_25_C_kJ_per_mol": {"ωB97M-V": 78.2, "PBE0-D3(BJ)": 71.9, "r²SCAN-D4": 64.5, "LC-ωPBE-D3(BJ)": 78.2, "CCSD(T)": 90.4, "ωB97M-V in C-PCM": 83.7}, "energy_without_thermal_terms_by_ωB97M-V_kJ_per_mol": 12.5, "centre": "Si2", "centre's_charge": 0.78, "centre's_neighbours": [{"atoms": "Si2–Si3", "group": "Si(O)(O)(O), which leaves", "length_ang": 2.35, "bond_order": 0.87, "charge": 1.52}, {"atoms": "Si2–O1", "group": "OH", "length_ang": 1.696, "bond_order": 0.69, "charge": -0.85, "hydrogen_bonds_accepted": 1, "angle_from_the_leaving_atom": 116}, {"atoms": "Si2–F7", "group": "F", "length_ang": 2.569, "bond_order": 0.09, "charge": -0.72, "hydrogen_bonds_accepted": 1, "angle_from_the_leaving_atom": 85}, {"atoms": "Si2–H12", "group": "H", "length_ang": 1.476, "bond_order": 0.91, "charge": -0.16, "angle_from_the_leaving_atom": 116}, {"atoms": "Si2–H13", "group": "H", "length_ang": 1.501, "bond_order": 0.88, "charge": -0.2, "angle_from_the_leaving_atom": 101}], "other_changing_bonds": [{"atoms": "F7–H21", "length_ang": 1.319, "bond_order": 0.27}, {"atoms": "O8–H18", "length_ang": 1.052, "bond_order": 0.6}, {"atoms": "O9–H18", "length_ang": 1.459, "bond_order": 0.23}, {"atoms": "O9–H21", "length_ang": 1.076, "bond_order": 0.58}]}, {"point": "intermediate 1", "what": "an adduct", "molecules": "Si₂H₆O₄F⁻ + H₃O⁺ + 2 H₂O", "free_energy_at_25_C_kJ_per_mol": {"ωB97M-V": 48.5, "PBE0-D3(BJ)": 47.9, "r²SCAN-D4": 44.4, "LC-ωPBE-D3(BJ)": 50.7, "CCSD(T)": 61.2, "ωB97M-V in C-PCM": 55.1}, "energy_without_thermal_terms_by_ωB97M-V_kJ_per_mol": -17.4, "centre": "Si2", "centre's_charge": 0.83, "centre's_neighbours": [{"atoms": "Si2–Si3", "group": "Si(O)(O)(O), which leaves", "length_ang": 2.348, "bond_order": 0.87, "charge": 1.46}, {"atoms": "Si2–O1", "group": "OH", "length_ang": 1.753, "bond_order": 0.58, "charge": -0.97, "hydrogen_bonds_accepted": 0, "angle_from_the_leaving_atom": 96}, {"atoms": "Si2–F7", "group": "F", "length_ang": 2.036, "bond_order": 0.26, "charge": -0.64, "hydrogen_bonds_accepted": 1, "angle_from_the_leaving_atom": 87}, {"atoms": "Si2–H12", "group": "H", "length_ang": 1.485, "bond_order": 0.9, "charge": -0.19, "angle_from_the_leaving_atom": 118}, {"atoms": "Si2–H13", "group": "H", "length_ang": 1.48, "bond_order": 0.91, "charge": -0.18, "angle_from_the_leaving_atom": 118}]}, {"point": "saddle 2", "what": "Between the two ends of its descents, Si2–Si3 breaks.", "unstable_mode_per_cm": "66i", "that_mode_mostly_changes": ["Si2–Si3"], "free_energy_at_25_C_kJ_per_mol": {"ωB97M-V": 82.5, "PBE0-D3(BJ)": 89.7, "r²SCAN-D4": 87.0, "LC-ωPBE-D3(BJ)": 107.5, "CCSD(T)": 97.5, "ωB97M-V in C-PCM": 83.6}, "energy_without_thermal_terms_by_ωB97M-V_kJ_per_mol": 18.4, "centre": "Si2", "centre's_charge": 1.41, "centre's_neighbours": [{"atoms": "Si2–Si3", "group": "Si(O)(O)(O), which leaves", "length_ang": 3.433, "bond_order": 0.14, "charge": 0.92}, {"atoms": "Si2–O1", "group": "OH", "length_ang": 1.647, "bond_order": 0.74, "charge": -0.94, "hydrogen_bonds_accepted": 0, "angle_from_the_leaving_atom": 75}, {"atoms": "Si2–F7", "group": "F", "length_ang": 1.631, "bond_order": 0.59, "charge": -0.6, "hydrogen_bonds_accepted": 0, "angle_from_the_leaving_atom": 177}, {"atoms": "Si2–H12", "group": "H", "length_ang": 1.475, "bond_order": 0.86, "charge": -0.21, "angle_from_the_leaving_atom": 75}, {"atoms": "Si2–H13", "group": "H", "length_ang": 1.475, "bond_order": 0.86, "charge": -0.21, "angle_from_the_leaving_atom": 77}]}, {"point": "intermediate 2", "what": "an intermediate with the bond broken and a new group on the centre", "molecules": "SiH₃O₃⁻ + SiH₃OF + H₃O⁺ + 2 H₂O", "free_energy_at_25_C_kJ_per_mol": {"ωB97M-V": 69.3, "PBE0-D3(BJ)": 73.6, "r²SCAN-D4": 67.4, "LC-ωPBE-D3(BJ)": 93.0, "CCSD(T)": 85.0, "ωB97M-V in C-PCM": 72.5}, "energy_without_thermal_terms_by_ωB97M-V_kJ_per_mol": 7.0, "centre": "Si2", "centre's_charge": 1.42, "centre's_neighbours": [{"atoms": "Si2–Si3", "group": "Si(O)(O)(O), which leaves", "length_ang": 4.09, "bond_order": 0, "charge": 1.0}, {"atoms": "Si2–O1", "group": "OH", "length_ang": 1.627, "bond_order": 0.82, "charge": -0.92, "hydrogen_bonds_accepted": 1, "angle_from_the_leaving_atom": 45}, {"atoms": "Si2–F7", "group": "F", "length_ang": 1.638, "bond_order": 0.59, "charge": -0.59, "hydrogen_bonds_accepted": 1, "angle_from_the_leaving_atom": 92}, {"atoms": "Si2–H12", "group": "H", "length_ang": 1.473, "bond_order": 0.9, "charge": -0.18, "angle_from_the_leaving_atom": 154}, {"atoms": "Si2–H13", "group": "H", "length_ang": 1.475, "bond_order": 0.88, "charge": -0.2, "angle_from_the_leaving_atom": 79}]}, {"point": "saddle 3", "what": "Between the two ends of its descents, H11 moves from O1 to Si3, H17 moves from O9 to O10 and H23 moves from O10 to O1.", "unstable_mode_per_cm": "431i", "that_mode_mostly_changes": ["Si3–H11", "O1–H11"], "free_energy_at_25_C_kJ_per_mol": {"ωB97M-V": 66.9, "PBE0-D3(BJ)": 69.0, "r²SCAN-D4": 59.9, "LC-ωPBE-D3(BJ)": 87.6, "CCSD(T)": 82.8, "ωB97M-V in C-PCM": 69.1}, "energy_without_thermal_terms_by_ωB97M-V_kJ_per_mol": 14.9, "note": "By ωB97M-V, with the thermal terms, it lies under a neighbouring minimum, and so is no barrier from that side.", "centre": "Si2", "centre's_charge": 1.42, "centre's_neighbours": [{"atoms": "Si2–Si3", "group": "Si(O)(O)(O), which leaves", "length_ang": 4.062, "bond_order": 0, "charge": 1.09}, {"atoms": "Si2–O1", "group": "OH", "length_ang": 1.62, "bond_order": 0.85, "charge": -0.95, "hydrogen_bonds_accepted": 1, "angle_from_the_leaving_atom": 42}, {"atoms": "Si2–F7", "group": "F", "length_ang": 1.634, "bond_order": 0.59, "charge": -0.61, "hydrogen_bonds_accepted": 0, "angle_from_the_leaving_atom": 95}, {"atoms": "Si2–H12", "group": "H", "length_ang": 1.476, "bond_order": 0.89, "charge": -0.19, "angle_from_the_leaving_atom": 152}, {"atoms": "Si2–H13", "group": "H", "length_ang": 1.478, "bond_order": 0.87, "charge": -0.21, "angle_from_the_leaving_atom": 80}], "other_changing_bonds": [{"atoms": "O1–H11", "length_ang": 1.133, "bond_order": 0.47}, {"atoms": "Si3–H11", "length_ang": 1.941, "bond_order": 0.41}, {"atoms": "O9–H17", "length_ang": 1.037, "bond_order": 0.63}, {"atoms": "O10–H17", "length_ang": 1.51, "bond_order": 0.2}], "other_imaginary_modes_counted_as_real_per_cm": ["30i"]}, {"point": "the products' complex", "molecules": "SiH₄O₃ + SiH₃OF + 3 H₂O", "free_energy_at_25_C_kJ_per_mol": {"ωB97M-V": -122.2, "PBE0-D3(BJ)": -106.1, "r²SCAN-D4": -120.3, "LC-ωPBE-D3(BJ)": -104.0, "CCSD(T)": -120.5, "ωB97M-V in C-PCM": -126.6}, "energy_without_thermal_terms_by_ωB97M-V_kJ_per_mol": -187.4, "centre": "Si2", "centre's_charge": 1.45, "centre's_neighbours": [{"atoms": "Si2–Si3", "group": "SiH(O)(O)(O), which leaves", "length_ang": 4.872, "bond_order": 0, "charge": 1.68}, {"atoms": "Si2–O1", "group": "OH", "length_ang": 1.625, "bond_order": 0.81, "charge": -0.9, "hydrogen_bonds_accepted": 1}, {"atoms": "Si2–F7", "group": "F", "length_ang": 1.635, "bond_order": 0.59, "charge": -0.59, "hydrogen_bonds_accepted": 1}, {"atoms": "Si2–H12", "group": "H", "length_ang": 1.471, "bond_order": 0.89, "charge": -0.19}, {"atoms": "Si2–H13", "group": "H", "length_ang": 1.475, "bond_order": 0.88, "charge": -0.19}]}], "barrier": {"at_25_C_kJ_per_mol": {"ωB97M-V": 86.1, "PBE0-D3(BJ)": 89.7, "r²SCAN-D4": 87.3, "LC-ωPBE-D3(BJ)": 107.5, "CCSD(T)": 98.6, "ωB97M-V in C-PCM": 84.5}, "range_over_the_methods_kJ_per_mol": 23.0, "that_range_as_percent_of_ωB97M-V's_barrier": 27, "by_ωB97M-V_it_runs": "from intermediate 3, a side well that is reached more easily than that top, to saddle 2", "its_parts_by_ωB97M-V_kJ_per_mol": {"energy_in_a_vacuum": 22.4, "the_continuum": 64.3, "zero_point_energy": -4.0, "thermal_enthalpy": -5.6, "minus_T_times_entropy": 8.9}, "the_same_rise_by_the_structures'_B3LYP-D4_kJ_per_mol": 92.3}, "rates": [{"celsius": 25, "barrier_by_ωB97M-V_kJ_per_mol": 86.1, "log10_of_the_rate_per_second_with_1_mol_per_L_of_etchant": {"ωB97M-V": -2.3, "PBE0-D3(BJ)": -2.9, "r²SCAN-D4": -2.5, "LC-ωPBE-D3(BJ)": -6.0, "CCSD(T)": -4.5, "ωB97M-V in C-PCM": -2.0}, "log10_of_the_dilute_rate_constant_from_the_separate_reactants_by_ωB97M-V_L_per_mol_s": -1.7}, {"celsius": 80, "barrier_by_ωB97M-V_kJ_per_mol": 93.3, "log10_of_the_rate_per_second_with_1_mol_per_L_of_etchant": {"ωB97M-V": -0.9, "PBE0-D3(BJ)": -2.0, "r²SCAN-D4": -1.6, "LC-ωPBE-D3(BJ)": -4.6, "CCSD(T)": -3.1, "ωB97M-V in C-PCM": -1.2}}], "other_minima": [{"point": "intermediate 3", "what": "an adduct", "molecules": "Si₂H₇O₄F + 3 H₂O", "free_energy_at_25_C_kJ_per_mol": {"ωB97M-V": -3.6, "PBE0-D3(BJ)": 2.3, "r²SCAN-D4": -0.3, "LC-ωPBE-D3(BJ)": 3.9, "CCSD(T)": -1.1, "ωB97M-V in C-PCM": -0.8}, "energy_without_thermal_terms_by_ωB97M-V_kJ_per_mol": -68.3, "centre": "Si2", "centre's_charge": 0.76, "centre's_neighbours": [{"atoms": "Si2–Si3", "group": "Si(O)(O)(O), which leaves", "length_ang": 2.355, "bond_order": 0.86, "charge": 1.52}, {"atoms": "Si2–O1", "group": "OH₂", "length_ang": 2.313, "bond_order": 0.21, "charge": -0.75, "hydrogen_bonds_accepted": 0, "angle_from_the_leaving_atom": 85}, {"atoms": "Si2–F7", "group": "F", "length_ang": 1.707, "bond_order": 0.48, "charge": -0.62, "hydrogen_bonds_accepted": 1, "angle_from_the_leaving_atom": 101}, {"atoms": "Si2–H12", "group": "H", "length_ang": 1.478, "bond_order": 0.92, "charge": -0.17, "angle_from_the_leaving_atom": 118}, {"atoms": "Si2–H13", "group": "H", "length_ang": 1.478, "bond_order": 0.92, "charge": -0.17, "angle_from_the_leaving_atom": 119}]}], "net_reaction": {"about": "That bond's reaction with the neutral reagent, between separate molecules in the continuum with no explicit water, each at 1 mol/L but for water, which is pure. Against eight measured equilibria, ωB97M-V's net reactions are 28 kJ/mol (109%) too favourable for the four in which HF replaces a borate's OH, and 6 (47%) off on average for the rest. Against the NBS tables (Wagman et al., J. Phys. Chem. Ref. Data 11, Suppl. 2, 1982), ωB97M-V in SMD hydrates a lone HF 14 kJ/mol (43%) too weakly, and a water 4 kJ/mol (16%) too strongly, which by itself makes the side with HF too high.", "smiles": "F + O[SiH2][Si](O)(O)O >> O[SiH2]F + O[SiH](O)O", "free_energy_at_25_C_kJ_per_mol": {"ωB97M-V": -168.5, "PBE0-D3(BJ)": -146.7, "r²SCAN-D4": -163.2, "LC-ωPBE-D3(BJ)": -152.6, "CCSD(T)": -165.5, "ωB97M-V in C-PCM": -169.9}, "energy_without_thermal_terms_by_ωB97M-V_kJ_per_mol": -161.8}, "other_saddles_or_held_points": {"about": "These are the structures' own B3LYP-D4 energies, with no thermal terms, above the reactants' complex. None is on the paths above.", "list": [{"between": ["the reactants' complex", "intermediate 3"], "is_a_saddle": true, "energy_kJ_per_mol": 46.8, "changing_bonds_ang": ["O–H 1.55", "Si–F 2.60", "O–H 1.02"]}, {"between": ["the reactants' complex", "an adduct"], "is_a_saddle": true, "energy_kJ_per_mol": 55.8, "changing_bonds_ang": ["O–H 1.24", "Si–O 2.23", "O–H 1.03", "F–H 1.47", "O–H 1.18", "O–H 1.02", "O–H 1.57", "O–H 1.02"]}, {"between": ["the products' complex", "intermediate 1"], "is_a_saddle": true, "energy_kJ_per_mol": 94.2, "changing_bonds_ang": ["Si–Si 3.37", "Si–H 2.58"]}]}, "starts_in_the_search": 8286, "series": ["SiH₂(OH) bound to a substituted Si, in which what changes is the group that leaves", "SiH₂(OH)–Si(OH)₃ with each etchant"], "structures_ang": {"the separate cluster": ["O -0.403 1.040 -2.103", "Si -0.522 1.294 -0.459", "Si 0.334 -0.631 0.563", "O 1.920 -0.912 0.215", "O 0.405 -0.505 2.205", "O -0.640 -1.862 0.066", "H -0.718 1.735 -2.702", "H -1.938 1.532 -0.065", "H 0.263 2.492 -0.055", "H 2.176 -1.027 -0.712", "H -0.420 -0.385 2.699", "H -0.454 -2.773 0.347"], "the reactants' complex": ["O -0.994 -0.356 1.615", "Si 0.035 -1.664 1.439", "Si 1.354 -1.447 -0.498", "O 2.372 -2.728 -0.688", "O 2.255 -0.073 -0.436", "O 0.437 -1.510 -1.863", "F -1.206 0.663 -2.099", "O 0.733 2.160 -0.879", "O 0.110 2.041 1.787", "O -2.690 0.279 -0.308", "H -0.580 0.552 1.734", "H -0.851 -2.853 1.358", "H 0.889 -1.798 2.653", "H 2.980 -2.954 0.032", "H 1.793 0.790 -0.582", "H -0.176 -0.761 -2.032", "H -2.113 -0.015 0.460", "H 0.008 1.781 -1.423", "H 1.070 2.926 -1.369", "H -0.526 2.724 2.049", "H 0.315 2.222 0.839", "H -3.292 -0.458 -0.502", "H -1.922 0.478 -1.286"], "saddle 1": ["O 0.674 -1.933 -0.913", "Si -0.062 -0.800 -1.937", "Si -0.407 1.332 -1.011", "O 1.122 1.845 -0.593", "O -0.882 2.381 -2.197", "O -1.452 1.535 0.233", "F -2.005 -1.517 -0.416", "O 0.803 -1.455 1.653", "O -1.567 -0.685 1.776", "O 2.315 0.617 1.595", "H 1.538 -2.247 -1.225", "H -1.158 -1.343 -2.764", "H 1.036 -0.516 -2.920", "H 1.262 2.798 -0.463", "H -1.821 2.417 -2.434", "H -1.539 0.823 0.914", "H 1.942 1.118 0.830", "H -0.182 -1.139 1.843", "H 0.787 -1.717 0.675", "H -2.191 -0.969 2.460", "H -1.846 -1.123 0.833", "H 2.220 1.206 2.360", "H 1.410 -0.628 1.700"], "intermediate 1": ["O 1.979 -1.627 -2.413", "Si 0.614 -0.581 -2.071", "Si 0.175 -1.449 0.066", "O 0.577 -3.057 0.141", "O -1.364 -1.400 0.703", "O 1.073 -0.574 1.161", "F -1.015 0.609 -1.799", "O -1.053 2.286 -0.037", "O 1.356 2.153 0.878", "O -2.426 0.936 1.680", "H 2.788 -1.422 -1.921", "H 1.313 0.727 -2.157", "H -0.189 -1.077 -3.210", "H 1.298 -3.344 -0.440", "H -2.047 -1.957 0.299", "H 1.070 -0.844 2.094", "H -1.034 1.593 -0.826", "H -0.101 2.319 0.334", "H -1.617 1.838 0.690", "H 1.478 2.580 1.741", "H 1.361 1.183 1.058", "H -2.082 0.045 1.426", "H -2.155 1.065 2.602"], "saddle 2": ["O -1.170 2.569 -3.099", "Si -1.359 3.359 -1.667", "Si -0.296 0.209 -0.811", "O -0.786 0.391 0.839", "O -0.678 -1.479 -0.994", "O 1.394 0.096 -0.365", "F -1.827 4.845 -2.154", "O 0.385 -0.638 3.029", "O 2.067 -1.625 1.368", "O 0.662 -3.449 0.251", "H -0.874 1.653 -2.886", "H -0.110 3.574 -0.914", "H -2.469 2.860 -0.834", "H -1.731 0.570 0.950", "H 0.066 -3.921 0.853", "H 2.011 0.239 -1.100", "H 1.568 -2.448 1.005", "H -0.947 -1.715 -1.894", "H 0.719 0.079 3.591", "H 1.491 -1.282 2.146", "H 1.898 -0.909 0.633", "H 0.091 -2.786 -0.230", "H -0.105 -0.192 2.283"], "intermediate 2": ["O -1.078 1.773 0.046", "Si -1.715 1.802 1.543", "Si 1.823 0.556 -0.086", "O 1.895 -0.529 1.248", "O 3.476 0.976 -0.139", "O 1.724 -0.561 -1.436", "F -2.110 0.277 1.994", "O -0.425 -2.006 1.231", "O -0.490 -1.832 -1.337", "O -2.189 0.036 -1.788", "H -0.059 1.501 -0.028", "H -2.984 2.550 1.527", "H -0.750 2.265 2.557", "H 2.678 -1.103 1.315", "H 3.701 1.683 -0.761", "H 2.491 -1.143 -1.583", "H -1.196 -1.120 -1.569", "H 0.429 -1.516 1.352", "H -1.102 -1.405 1.589", "H 0.425 -1.365 -1.461", "H -0.555 -1.980 -0.321", "H -2.149 0.391 -2.690", "H -1.839 0.751 -1.203"], "saddle 3": ["O -1.035 1.869 -0.093", "Si -1.634 2.272 1.357", "Si 1.713 0.514 -0.129", "O 1.724 -0.521 1.245", "O 3.340 0.974 -0.281", "O 1.668 -0.605 -1.448", "F -2.151 0.935 2.142", "O -0.448 -2.216 1.170", "O -0.575 -1.872 -1.380", "O -2.249 0.025 -1.664", "H 0.029 1.479 -0.117", "H -2.829 3.126 1.209", "H -0.609 2.861 2.244", "H 2.520 -1.064 1.379", "H 3.631 1.691 0.303", "H 2.444 -1.174 -1.588", "H -1.281 -1.127 -1.534", "H -0.196 -3.106 1.461", "H 0.352 -1.649 1.318", "H 0.339 -1.420 -1.502", "H -0.607 -2.109 -0.382", "H -2.300 0.353 -2.576", "H -1.846 0.763 -1.133"], "the products' complex": ["O -1.817 -0.520 0.109", "Si -2.799 0.769 0.233", "Si 1.475 -0.970 1.799", "O -0.057 -1.530 1.905", "O 1.488 0.689 1.909", "O 2.248 -1.338 0.413", "F -1.952 2.133 -0.077", "O -0.871 -1.314 -2.168", "O 1.513 -0.054 -1.851", "O 0.955 2.156 -0.418", "H 0.030 -0.902 -2.157", "H -3.252 0.876 1.629", "H -3.880 0.756 -0.770", "H -0.737 -1.170 1.281", "H 0.993 1.098 2.637", "H 2.013 -0.894 -0.444", "H 2.219 -1.594 2.901", "H -1.483 -0.855 -0.791", "H -0.717 -2.271 -2.181", "H 1.316 0.834 -1.446", "H 2.167 0.098 -2.550", "H -0.008 2.286 -0.400", "H 1.156 1.717 0.439"], "intermediate 3": ["O 1.423 -1.233 -0.601", "Si 0.708 -0.411 1.439", "Si -0.627 1.029 0.140", "O -1.459 2.128 1.033", "O -1.749 0.148 -0.691", "O 0.268 1.979 -0.862", "F 0.262 0.067 3.016", "O -0.816 -2.131 -1.960", "O -2.269 1.153 3.454", "O 2.385 0.814 -2.196", "H 1.861 -0.587 -1.200", "H 0.310 -1.831 1.539", "H 2.158 -0.142 1.538", "H -1.866 1.814 1.878", "H -1.463 -0.662 -1.172", "H 1.003 1.585 -1.384", "H -0.808 -2.139 -2.931", "H -1.207 -2.980 -1.699", "H 0.709 -1.647 -1.136", "H -1.444 0.636 3.539", "H -2.978 0.492 3.433", "H 3.257 1.201 -2.016", "H 2.342 0.716 -3.161"]}, "run_times": ["search by a learned potential (OrbMol-v2) plus a model of solvation, 3 runs (11 to 23 atoms): 32 to 1,042 s each on 16 vCPUs (AMD EPYC, Intel Xeon).", "convergence of saddles, with the descents to their ends, by B3LYP-D4 in C-PCM water, in PySCF, 9 runs (23 atoms): 60 to 699 s each on 8 vCPUs (AMD EPYC, Intel Xeon).", "relaxation of the lowest candidates by B3LYP-D4 in C-PCM water, in PySCF, 5 runs (23 atoms): 264 to 366 s each on 8 vCPUs (AMD EPYC, Intel Xeon).", "vibrations by B3LYP-D4 in C-PCM water, in PySCF, 8 runs (23 atoms): 493 to 690 s each on 16 vCPUs (AMD EPYC, Intel Xeon).", "def2-TZVPD single points in PySCF, in four functionals in SMD water, and in ωB97M-V also in C-PCM and a vacuum, 14 runs (2 to 23 atoms): 11 to 768 s each on 4 vCPUs (AMD EPYC, Intel Xeon).", "relaxation of the lowest candidates by B3LYP-D4 in C-PCM water, in PySCF, 5 runs (2 to 12 atoms): 12 to 139 s each on 4 vCPUs (AMD EPYC, Intel Xeon).", "vibrations by B3LYP-D4 in C-PCM water, in PySCF, 5 runs (2 to 12 atoms): 7 to 258 s each on 4 vCPUs (AMD EPYC).", "search by a learned potential (OrbMol-v2) plus a model of solvation, 3 runs (2 to 8 atoms): 11 to 155 s each on 4 vCPUs (AMD EPYC)."]}